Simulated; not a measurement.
{"formula": "Ba2GdInS5", "space_group": "Cmc2_1", "property": "Mössbauer parameters", "of": {"nucleus": "155Gd"}, "method": {"name": "r²SCAN+rVV10", "program": "dft", "known_error": "In our tests its isomer shifts missed 17 measured ones by 0.02 mm/s on average, of a range of 0.7."}, "notes": ["The parameters are for atoms at rest. Velocities are for the γ ray of 86.5 keV. The coupling is eQVzz, for the ground level's tabulated quadrupole moment Q of +1270 mb (Stone, IAEA, INDC(NDS)-0833, 2021).", "The isomer shift is against a source in SmPd₃, from the density at the nucleus by a straight line that is fitted to the measured shifts of 17 sites. Thirteen of those sites are in closely related silicides, and none is in an oxide. In our tests on three metals, Vzz was 0.4 to 1.6 times the measured one.", "Spin–orbit coupling is left out, which can move the gradients at and beside Gd and In. In our tests it moved some heavy elements' by next to nothing, and Bi's in Bi₂Se₃ by over half.", "The gradients are those of the magnetic state, whose order, uneven filling of the orbitals or slight distortion can give a site a gradient or an asymmetry that the structure's symmetry forbids.", "Where the asymmetry is near 1, the signs and Vzz's axis say little.", "The remaining notes are on the crystal's structure and ground state.", "The gap in r²SCAN+rVV10 is typically 20 to 30% too narrow, by our tests.", "r²SCAN+rVV10 can choose the wrong magnetic order, or give one to a crystal that really has none."], "structure": {"cell": {"a": 4.141, "b": 18.016, "c": 12.88}, "sites": [["Ba", "4a", 0, 0.1145, 0], ["Ba", "4a", 0, 0.1336, 0.3705], ["Gd", "4a", 0, 0.2121, 0.6651], ["In", "4a", 0, 0.4521, 0.2412], ["S", "4a", 0, 0.0497, 0.6329], ["S", "4a", 0, 0.2892, 0.0259], ["S", "4a", 0, 0.3163, 0.3105], ["S", "4a", 0, 0.359, 0.6823], ["S", "4a", 0, 0.4942, 0.912]], "relaxed_in": "r²SCAN+rVV10", "starting_structure": "a guess, made by putting other elements into a known structure and scaling its cell"}, "values": {"sites": {"Gd": {"isomer_shift_mm_per_s": 0.49, "quadrupole_coupling_mm_per_s": -2.04, "Vzz_1e21_V_per_m2": -4.63, "asymmetry": 0.88, "Vzz_axis": "along a"}}}, "ground_state": {"method": "r²SCAN+rVV10", "program": "dft", "energy_above_hull_meV_per_atom": 6, "magnetic_order": "antiferromagnetic"}, "notes_on_the_results": {"notes": ["No hyperfine field is given, since in our tests at Eu and Gd its contact part was 3 to 8 times the whole measured field."]}, "run_times": {"this_property": ["r²SCAN+rVV10 single point with electric field gradients (36 atoms, 40 k-points, spin-polarised): 2.2 min on 16 vCPUs (Intel Xeon)."]}}